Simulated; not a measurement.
{"material": "Au(001) on VN(001) (rock salt structure)", "family": "metal films on conducting carbides and nitrides", "design": {"metal": "Au(001)", "substrate": "VN(001)"}, "interface": "Au(001) on VN(001) (rock salt structure)", "metal_structure": "fcc", "model": "A clean film on a clean face, at 0 K. It is strained to a common cell with at least six of its atoms to a layer, and never to a smaller one or a multiple of that, even where the two lattices match, so it usually meets the face at many different sites. The work of adhesion is the work to part them, or twice the metal's surface energy if that is less. The contact angle follows from it by the Young–Dupré equation.", "method": "r²SCAN+rVV10 with PAW at 450 eV, in the DFT code. The learned potential PET-MAD searched for the face's reconstruction and the film's placing, and DFT relaxed the lowest that it found, with the ceramic's lower half held and the film's outer layers rigid. There is no dipole correction. Each material's crystal and surface energy, and an insulator's band edges, were calculated once beforehand, and aren't among this design's timed runs.", "check_against_measurements": {"summary": "The work of adhesion was compared with published wetting, mostly read at second hand (Samsonov 1980, Xiao 1996, Nicholas 1998, Frage 2002, and others). Nearly all is of liquid drops, whose works were divided by 0.78, the median ratio of the liquids' measured tensions to the calculated surface energies. Only six pairs on these crystals were scored, too few for a verdict. Changes between Ag, Cu, Co and Ni on TiN were 0.89 J/m² off, against 1.68 for predicting none. The one change of substrate was 2.7 J/m² off, against a single doubtful angle for Co on ZrN, so the least change is supported only for a change of metal. On TiN and TiC, Ag, Cu, Co and Sn came out 0.5 to 1.2 J/m² too high. Pairs that reacted in the laboratory or were disputed were left out, though some are allowed here, such as Co on TiC. The angle was not scored, and the height is unchecked. Those six are all on the rock salt structure. Two that were found later, Cu on Mo₂C and Ag on Ti₂SnC, were missed by 0.1 and 0.2 J/m². The second was calculated to wet fully, so its value is just twice silver's surface energy. The other structures are unchecked, as are films of Sb, Bi and compounds.", "properties": {"work of adhesion": {"bar": "missed, with an error in a change of 1.30 J/m² where at most 0.45 was allowed, on 4 independent changes where 8 were needed", "least_change_taken_as_resolved": "1.5 J/m²"}}}, "work_of_adhesion_J_per_m2": 1.54, "work_to_part_J_per_m2": 1.54, "work_to_part_before_sides_relax_J_per_m2": 1.75, "work_to_part_by_PET_MAD_J_per_m2": 0.96, "given_back_as_sides_relax_J_per_m2": {"film": 0.0, "ceramic": 0.21}, "contact_angle_degrees": 84, "metal_surface_energy_J_per_m2": 1.39, "ceramic_surface_energy_mean_of_both_faces_J_per_m2": 1.33, "first_layer_above_highest_ceramic_atom_angstrom": 2.47, "first_layer_to_nearest_ceramic_atom": {"Au–V": {"least_angstrom": 2.76, "mean_angstrom": 2.91, "film_atoms": 11, "film_atoms_near_the_least": 9, "near_means_within_angstrom": 0.35}, "Au–N": {"least_angstrom": 2.49, "mean_angstrom": 2.83, "film_atoms": 11, "film_atoms_near_the_least": 5, "near_means_within_angstrom": 0.35}}, "in_the_top_angstrom_of_a_cell_of_the_bare_face": "1 N and 1 V", "area_angstrom2": 92.1, "film_principal_strains": [0.0446, -0.0462], "angle_as_laid_between_film_shortest_in_plane_bond_and_face_shortest_repeat_degrees": 37.9, "k_mesh": [4, 2, 1], "structure_relaxed_by_PET_MAD": {"cell_angstrom": [[2.894, 5.788, 0.0], [-11.576, 8.682, 0.0], [0.0, 0.0, 26.266]], "elements": ["V", "V", "V", "V", "V", "V", "V", "V", "V", "V", "V", "N", "N", "N", "N", "N", "N", "N", "N", "N", "N", "N", "V", "V", "V", "V", "V", "V", "V", "V", "V", "V", "V", "N", "N", "N", "N", "N", "N", "N", "N", "N", "N", "N", "V", "V", "V", "V", "V", "V", "V", "V", "V", "V", "V", "N", "N", "N", "N", "N", "N", "N", "N", "N", "N", "N", "V", "V", "V", "V", "V", "V", "V", "V", "V", "V", "V", "N", "N", "N", "N", "N", "N", "N", "N", "N", "N", "N", "Au", "Au", "Au", "Au", "Au", "Au", "Au", "Au", "Au", "Au", "Au", "Au", "Au", "Au", "Au", "Au", "Au", "Au", "Au", "Au", "Au", "Au", "Au", "Au", "Au", "Au", "Au", "Au", "Au", "Au", "Au", "Au", "Au", "Au", "Au", "Au", "Au", "Au", "Au", "Au", "Au", "Au", "Au", "Au"], "positions_angstrom": [[-7.221, 10.127, 5.735], [-7.221, 13.021, 5.735], [-4.327, 7.233, 5.735], [-4.327, 10.127, 5.735], [-7.221, 7.233, 5.735], [-1.433, 4.339, 5.735], [-1.433, 7.233, 5.735], [-4.327, 4.339, 5.735], [-10.115, 10.127, 5.735], [1.461, 4.339, 5.735], [-1.433, 1.445, 5.735], [-8.671, 11.575, 5.5], [-11.565, 8.681, 5.5], [-5.777, 8.681, 5.5], [-5.777, 11.575, 5.5], [-8.671, 8.681, 5.5], [-2.883, 5.787, 5.5], [-2.883, 8.681, 5.5], [-5.777, 5.787, 5.5], [0.011, 2.893, 5.5], [0.011, 5.787, 5.5], [-2.883, 2.893, 5.5], [-8.682, 8.682, 7.63], [-8.682, 11.576, 7.63], [-5.788, 5.788, 7.63], [-5.788, 8.682, 7.63], [-5.788, 11.576, 7.63], [-2.894, 2.894, 7.63], [-2.894, 5.788, 7.63], [-2.894, 8.682, 7.63], [0.0, 0.0, 7.63], [0.0, 2.894, 7.63], [0.0, 5.788, 7.63], [-7.235, 10.129, 7.63], [-7.235, 13.023, 7.63], [-4.341, 7.235, 7.63], [-4.341, 10.129, 7.63], [-7.235, 7.235, 7.63], [-1.447, 4.341, 7.63], [-1.447, 7.235, 7.63], [-4.341, 4.341, 7.63], [-10.129, 10.129, 7.63], [1.447, 4.341, 7.63], [-1.447, 1.447, 7.63], [-7.238, 10.052, 9.874], [-7.341, 13.027, 9.866], [-4.335, 7.138, 9.862], [-4.28, 10.145, 9.862], [-7.234, 7.369, 9.858], [-1.456, 4.269, 9.876], [-1.334, 7.223, 9.878], [-4.406, 4.431, 9.857], [-10.074, 10.164, 9.904], [1.524, 4.327, 9.874], [-1.517, 1.514, 9.869], [-8.656, 11.546, 9.713], [-0.014, 0.055, 9.723], [-5.732, 8.694, 9.714], [-5.797, 11.584, 9.729], [-8.734, 8.669, 9.715], [-2.855, 5.792, 9.72], [-2.879, 8.654, 9.725], [-5.838, 5.837, 9.708], [0.021, 2.886, 9.722], [0.022, 5.75, 9.721], [-2.943, 2.942, 9.713], [-8.605, 8.677, 11.726], [-8.678, 11.662, 11.731], [-5.757, 5.728, 11.719], [-5.855, 8.721, 11.721], [-5.808, 11.477, 11.69], [-2.829, 2.85, 11.726], [-2.971, 5.735, 11.713], [-2.896, 8.808, 11.702], [-11.607, 8.593, 11.724], [-0.105, 2.883, 11.724], [0.076, 5.819, 11.722], [-7.26, 10.14, 11.888], [-7.206, 13.024, 11.812], [-4.339, 7.245, 11.776], [-4.36, 10.127, 11.839], [-7.224, 7.207, 11.802], [-1.443, 4.36, 11.846], [-1.45, 7.224, 11.781], [-4.32, 4.314, 11.848], [-10.134, 10.12, 11.786], [1.418, 4.306, 11.84], [-1.428, 1.427, 11.859], [-8.296, 16.39, 14.512], [-10.165, 18.455, 14.483], [-11.99, 20.584, 14.512], [-13.856, 22.67, 14.496], [-15.663, 24.801, 14.504], [-17.518, 26.89, 14.527], [-7.81, 20.304, 14.543], [-9.605, 22.448, 14.487], [-14.372, 18.734, 14.551], [-16.226, 20.82, 14.505], [-18.03, 22.962, 14.519], [-8.574, 14.404, 16.615], [-10.413, 16.509, 16.606], [-12.256, 18.606, 16.612], [-14.101, 20.717, 16.623], [-15.94, 22.815, 16.608], [-17.78, 24.92, 16.622], [-8.058, 18.342, 16.624], [-9.898, 20.451, 16.605], [-11.735, 22.547, 16.618], [-13.585, 24.652, 16.604], [-15.417, 26.764, 16.616], [-8.312, 16.372, 18.716], [-10.154, 18.476, 18.716], [-11.995, 20.581, 18.716], [-13.837, 22.686, 18.716], [-15.679, 24.791, 18.716], [-17.52, 26.895, 18.716], [-7.786, 20.318, 18.716], [-9.628, 22.423, 18.716], [-14.363, 18.74, 18.716], [-16.205, 20.844, 18.716], [-18.046, 22.949, 18.716], [-8.575, 14.398, 20.766], [-10.417, 16.503, 20.766], [-12.258, 18.608, 20.766], [-14.1, 20.713, 20.766], [-15.942, 22.817, 20.766], [-17.783, 24.922, 20.766], [-8.049, 18.345, 20.766], [-9.891, 20.45, 20.766], [-11.732, 22.554, 20.766], [-13.574, 24.659, 20.766], [-15.416, 26.764, 20.766]]}, "structure_relaxed_by_DFT": {"cell_angstrom": [[2.894, 5.788, 0.0], [-11.576, 8.682, 0.0], [0.0, 0.0, 26.266]], "elements": ["V", "V", "V", "V", "V", "V", "V", "V", "V", "V", "V", "N", "N", "N", "N", "N", "N", "N", "N", "N", "N", "N", "V", "V", "V", "V", "V", "V", "V", "V", "V", "V", "V", "N", "N", "N", "N", "N", "N", "N", "N", "N", "N", "N", "V", "V", "V", "V", "V", "V", "V", "V", "V", "V", "V", "N", "N", "N", "N", "N", "N", "N", "N", "N", "N", "N", "V", "V", "V", "V", "V", "V", "V", "V", "V", "V", "V", "N", "N", "N", "N", "N", "N", "N", "N", "N", "N", "N", "Au", "Au", "Au", "Au", "Au", "Au", "Au", "Au", "Au", "Au", "Au", "Au", "Au", "Au", "Au", "Au", "Au", "Au", "Au", "Au", "Au", "Au", "Au", "Au", "Au", "Au", "Au", "Au", "Au", "Au", "Au", "Au", "Au", "Au", "Au", "Au", "Au", "Au", "Au", "Au", "Au", "Au", "Au", "Au"], "positions_angstrom": [[-7.221, 10.127, 5.735], [-7.221, 13.021, 5.735], [-4.327, 7.233, 5.735], [-4.327, 10.127, 5.735], [-7.221, 7.233, 5.735], [-1.433, 4.339, 5.735], [-1.433, 7.233, 5.735], [-4.327, 4.339, 5.735], [-10.115, 10.127, 5.735], [1.461, 4.339, 5.735], [-1.433, 1.445, 5.735], [-8.671, 11.575, 5.5], [-11.565, 8.681, 5.5], [-5.777, 8.681, 5.5], [-5.777, 11.575, 5.5], [-8.671, 8.681, 5.5], [-2.883, 5.787, 5.5], [-2.883, 8.681, 5.5], [-5.777, 5.787, 5.5], [0.011, 2.893, 5.5], [0.011, 5.787, 5.5], [-2.883, 2.893, 5.5], [-8.682, 8.682, 7.63], [-8.682, 11.576, 7.63], [-5.788, 5.788, 7.63], [-5.788, 8.682, 7.63], [-5.788, 11.576, 7.63], [-2.894, 2.894, 7.63], [-2.894, 5.788, 7.63], [-2.894, 8.682, 7.63], [0.0, 0.0, 7.63], [0.0, 2.894, 7.63], [0.0, 5.788, 7.63], [-7.235, 10.129, 7.63], [-7.235, 13.023, 7.63], [-4.341, 7.235, 7.63], [-4.341, 10.129, 7.63], [-7.235, 7.235, 7.63], [-1.447, 4.341, 7.63], [-1.447, 7.235, 7.63], [-4.341, 4.341, 7.63], [-10.129, 10.129, 7.63], [1.447, 4.341, 7.63], [-1.447, 1.447, 7.63], [-7.227, 10.04, 9.829], [-7.364, 13.019, 9.803], [-4.351, 7.164, 9.802], [-4.262, 10.138, 9.806], [-7.233, 7.352, 9.808], [-1.458, 4.297, 9.828], [-1.346, 7.227, 9.792], [-4.419, 4.42, 9.827], [-10.087, 10.127, 9.816], [1.538, 4.339, 9.811], [-1.552, 1.51, 9.79], [-8.66, 11.523, 9.703], [-0.029, 0.068, 9.712], [-5.724, 8.698, 9.701], [-5.8, 11.574, 9.728], [-8.732, 8.649, 9.709], [-2.869, 5.79, 9.714], [-2.874, 8.655, 9.712], [-5.845, 5.839, 9.698], [0.008, 2.885, 9.714], [0.024, 5.736, 9.711], [-2.952, 2.967, 9.699], [-8.567, 8.732, 11.703], [-8.702, 11.672, 11.696], [-5.757, 5.761, 11.691], [-5.834, 8.694, 11.684], [-5.82, 11.475, 11.682], [-2.854, 2.928, 11.686], [-2.91, 5.679, 11.7], [-2.886, 8.814, 11.693], [-11.554, 8.586, 11.69], [-0.127, 2.879, 11.693], [0.134, 5.794, 11.695], [-7.255, 10.152, 11.892], [-7.182, 13.023, 11.778], [-4.31, 7.241, 11.739], [-4.36, 10.131, 11.798], [-7.223, 7.218, 11.793], [-1.421, 4.38, 11.887], [-1.435, 7.214, 11.732], [-4.32, 4.326, 11.836], [-10.124, 10.124, 11.75], [1.418, 4.293, 11.809], [-1.438, 1.441, 11.785], [-8.288, 16.363, 14.345], [-10.161, 18.443, 14.343], [-11.982, 20.571, 14.402], [-13.836, 22.682, 14.374], [-15.656, 24.811, 14.362], [-17.512, 26.894, 14.395], [-7.785, 20.321, 14.398], [-9.627, 22.415, 14.326], [-14.367, 18.722, 14.379], [-16.191, 20.838, 14.33], [-18.014, 22.949, 14.382], [-8.567, 14.403, 16.437], [-10.409, 16.509, 16.425], [-12.254, 18.591, 16.428], [-14.102, 20.704, 16.433], [-15.93, 22.816, 16.424], [-17.774, 24.921, 16.437], [-8.06, 18.332, 16.428], [-9.885, 20.445, 16.424], [-11.726, 22.553, 16.439], [-13.573, 24.664, 16.424], [-15.401, 26.764, 16.432], [-8.309, 16.37, 18.483], [-10.15, 18.474, 18.483], [-11.992, 20.579, 18.483], [-13.834, 22.684, 18.483], [-15.676, 24.789, 18.483], [-17.517, 26.893, 18.483], [-7.783, 20.316, 18.483], [-9.624, 22.421, 18.483], [-14.36, 18.738, 18.483], [-16.202, 20.842, 18.483], [-18.043, 22.947, 18.483], [-8.572, 14.396, 20.533], [-10.414, 16.501, 20.533], [-12.255, 18.606, 20.533], [-14.097, 20.711, 20.533], [-15.939, 22.815, 20.533], [-17.78, 24.92, 20.533], [-8.046, 18.343, 20.533], [-9.888, 20.448, 20.533], [-11.729, 22.552, 20.533], [-13.571, 24.657, 20.533], [-15.412, 26.762, 20.533]]}, "run_times": ["search of a film's placings with PET-MAD (132 atoms): 88 s on 16 vCPUs (Intel Xeon).", "r²SCAN+rVV10 relaxation of a slab, 5 runs (44 to 132 atoms): 135 to 708 s each on 16 vCPUs (AMD EPYC, Intel Xeon)."]}